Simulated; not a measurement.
{"film": "amorphous In–Ga–Zn oxide (In:Ga:Zn = 1:1:4)", "defect": "an oxygen vacancy", "method": "Plane-wave PAW DFT in VASP 6.6.1, with the potentials In_d, Ga_d_GW, Zn, O and H, at 450 eV, in a periodic amorphous cell of about 72 metal atoms, made self-consistent at the one k-point (¼, ¼, ¼). Each run begins with a rough one in PBEsol, which in a charged cell gives a BRMIX warning, as it starts from neutral atoms. Every run is a single point at a structure that r²SCAN relaxed in our DFT code, in a cell that a learned potential had quenched. A defect's structure is a minimum from a search about one site. It needn't be the lowest there, nor its charge the stable one. The cell has one defect for about 100 O, and a uniform background cancels any charge. Its O are matched to the perfect film's by the least movement, which also names any vacant site, and a distance from the defect is from the nearest of that site and its H. r²SCAN and LAK are meta-GGAs, and HSE06 is a screened hybrid. A shift is a core electron's binding energy, as XPS sees it, less its element's mean in the perfect cell. An initial-state shift has no hole, and is that of the depth of r²SCAN's 1s level, for the metals too. A shift with the hole comes from the cost in total energy of taking an electron from one atom's O 1s, In 3d, Ga 2p or Zn 2p shell and out of the cell, while the valence electrons relax, without spin, and the atoms and the other core electrons are held. That cost less the 1s level's depth is set against its mean over eight O, or two atoms of that metal, drawn at random from the perfect cell, and the difference is added to the initial-state shift. A defect's cell is aligned with the perfect one on the levels of the half of the atoms that lie furthest from the defect. The atoms described are any hydroxyl's O, the nearest metal to any H on metal and, where electrons are trapped, the nearby metal or pair of metals whose spheres gain most s electrons in r²SCAN. Beside an H, those must also match the metals that hold the electrons in our DFT code. If that leaves no O or no metal, the most changed one is added, which is that within 4 Å whose 1s level the defect moves most, up or down. In, Ga and Zn count as bonded to O within 2.65, 2.35 and 2.5 Å, and to H within 2.45, 2.2 and 2.25, and H to O within 1.3.", "film's_making": "The film is modelled by 6 cubic, periodic and stoichiometric cells of 156 atoms, with no surface and no hydrogen of their own. A learned potential cooled each from a melt, at 10 K/ps from 1,900 to 700 K, at no pressure. 2 more of this film's cells were dropped for beginning to crystallise. r²SCAN relaxed the cells to zero pressure, though a cube keeps a shear stress of about 1 GPa, and aged them: it put a vacancy (neutral, and +2) or a proton at each O, or a hydride beside each metal atom, relaxed, undid that and relaxed again, and kept any form that was over 0.04 eV lower with no O–O or metal–metal bond. A wider search can still find lower ones. A sputtered or ALD film isn't made so, and its structure may differ.", "known_errors": "An initial-state shift can have the wrong sign beside a defect: in our first 450 or so defects, r²SCAN's hole added 0.4 to 1.0 eV at a hydroxyl, and took 0.3 to 1.0 eV from a metal with trapped electrons, 0.2 ± 0.1 from a hydride's metal and 0.1 ± 0.2 from an O beside a vacancy. Beside a charged defect that was alone, with no free carriers, the shifts would be roughly 0.2 eV higher for each positive charge and lower for each negative one, which can be 100% of them, and that isn't added. The few drawn atoms leave the zero of the shifts with a hole unsure by about 0.04 eV, or 8% of a shift of 0.5 eV. In five defects' cells, a cutoff of 600 eV or four k-points moved r²SCAN's shifts by at most 0.01 eV, or 2% of their mean size. Between gases, such shifts were within about 5% of those of PySCF with all electrons, though each metal had only two or three gases. No larger cell was tried, and no second code has repeated a film.", "lab_check": "Against hydroxyls' measured O 1s shifts in eight crystalline hydroxides and oxyhydroxides, r²SCAN's were 14% (0.16 eV) off on average, mostly too small, which passes our bar of 25%. LAK's and HSE06's were 12% off. In amorphous InGaZnO₄, ZnGa₂O₄ and ZnAl₂O₄, seven separations of O 1s from a metal's line, less the same in that metal's own oxide, were 92% (0.23 eV) off in r²SCAN, which misses that bar, though the sources themselves scatter by 0.1 to 0.3 eV. The shifts of metal–metal bonds in GaSe and InSe had the right sign and were 33% too small, but are too few for a test. No shift at a vacancy or a hydride was checked.", "series": "XPS shifts: oxygen vacancies in amorphous In–Ga–Zn oxide (In:Ga:Zn = 1:1:4)", "cell": {"name": "cell 4, site 118", "atoms_with_no_defect": "In12 Ga12 Zn48 O84", "side_Å": 12.52, "film's_density_g/cm³": 5.7}, "charge": "+2", "metals_about_the_vacant_site_in_the_perfect_film": "InZn3", "atoms_within_4_Å_of_the_defect_or_described_below,_by_their_numbers_in_this_cell,_xyz_in_Å": "the vacant site: 0.00 0.00 0.00; O 133: -1.25 1.41 -0.01; In 3: 0.55 1.29 1.42; Zn 56: -2.25 -0.11 0.77; Zn 33: -0.47 1.60 -1.78; Zn 34: 1.27 -1.38 -1.59; O 81: 0.71 0.16 -2.48; O 77: 2.00 1.71 -0.04; O 135: -1.37 0.24 2.40; O 127: 1.55 -0.14 2.56; O 106: -0.08 -2.75 -1.41; Zn 49: -1.89 -1.92 -1.57; Zn 37: 0.08 -1.35 2.90; O 84: -0.48 -2.78 1.73; O 104: -3.23 -1.39 -0.19; O 110: -2.08 -0.47 -2.88; O 118: 2.77 -2.19 -0.84; Zn 63: -2.42 2.93 0.56; Zn 62: 1.77 3.47 -0.66; O 99: 0.15 3.50 -1.82; O 150: 0.71 3.02 2.52", "atoms": [{"line": "O 1s of atom 133", "is": "the most changed O within 4 Å", "neighbours_(and_how_many_O_each_metal_has)": "Zn at 1.95 Å (4 O), Zn at 1.97 Å (3 O), Zn at 2.00 Å (4 O), In at 2.30 Å (5 O)", "from_the_defect_Å": 1.88, "in_the_perfect_film": "Zn at 1.89 Å (4 O), Zn at 1.99 Å (4 O), Zn at 2.03 Å (4 O), Zn at 2.08 Å (4 O)", "moved_from_there_Å": 1.27, "initial-state_shift_in_r²SCAN_eV": 0.74, "of_which_the_change_from_the_perfect_film_eV": 0.88, "shift_with_the_hole_eV": {"r²SCAN": 0.58, "LAK": 0.59, "HSE06": 0.62}}, {"line": "Zn 2p of atom 56", "is": "the most changed metal within 4 Å", "neighbours": "O at 1.88, 1.89 and 1.97 Å; nearest metal Zn at 2.95 Å", "from_the_defect_Å": 2.38, "in_the_perfect_film": "O at 1.92, 1.96, 1.96 and 2.08 Å; nearest metal Zn at 2.76 Å", "moved_from_there_Å": 0.44, "initial-state_shift_in_r²SCAN_eV": 1.34, "of_which_the_change_from_the_perfect_film_eV": 1.24, "shift_with_the_hole_eV": {"r²SCAN": 1.13, "LAK": 1.15, "HSE06": 1.2}}], "other_atoms_within_4_Å": {"columns": "the atom (and its neighbours), its distance from the defect in Å, its initial-state shift in r²SCAN, and the change in that from the perfect film, in eV", "rows": ["In 3 (5 O) 2.00 0.16 0.52", "Zn 33 (4 O) 2.44 0.17 0.38", "Zn 34 (3 O, was 4 O) 2.46 0.62 1.04", "O 81 (Zn4) 2.58 0.08 0.67", "O 77 (InZn2) 2.63 -0.28 0.36", "O 135 (InGaZn2) 2.78 0.51 0.35", "O 127 (In2Zn) 3.00 -0.18 0.07", "O 106 (In2Zn2) 3.09 0.44 0.33", "Zn 49 (4 O) 3.12 0.39 0.13", "Zn 37 (4 O) 3.20 -0.25 -0.06", "O 84 (InGaZn) 3.31 -0.42 0.03", "O 104 (InZn3) 3.52 1.13 0.57", "O 110 (InZn3) 3.59 -0.29 0.11", "O 118 (GaZn2) 3.63 0.01 0.27", "Zn 63 (4 O) 3.84 0.17 0.35", "Zn 62 (4 O) 3.95 -0.18 0.13", "O 99 (Zn4) 3.95 -0.40 -0.10", "O 150 (In2Zn) 3.99 -0.20 -0.04"]}, "initial-state_shifts_in_r²SCAN_of_the_cell's_83_O": {"mean_change_from_the_perfect_film_of_the_12_within_4_Å_eV": 0.29, "greatest_eV": {"here": 1.32, "at_the_same_sites_in_the_perfect_film": 1.42}, "number_over_+0.8_eV": {"here": 2, "at_the_same_sites_in_the_perfect_film": 3}}, "rough_addition_to_the_shifts_beside_the_defect_if_it_were_alone,_with_no_background_or_free_carriers,_as_a_point_charge_in_the_film's_calculated_static_permittivity_eV": 0.44, "mean_seconds_for_one_hole_on_16_vCPUs,_with_the_last_two_starting_from_r²SCAN's_orbitals": {"the start in PBEsol": 214, "r²SCAN": 338, "LAK": 421, "HSE06": 2932}, "run_times": ["r²SCAN ground state, with core levels and field gradients, in VASP, 2 runs (155 to 156 atoms): 582 to 666 s each on 16 vCPUs (AMD EPYC, Intel Xeon).", "single points with a core hole in r²SCAN, then LAK, then HSE06, in VASP, 2 runs (155 atoms): 3,712 to 4,100 s each on 16 vCPUs (AMD EPYC, Intel Xeon).", "LAK ground state, with core levels and field gradients, in VASP (155 atoms): 771 s on 16 vCPUs (AMD EPYC).", "HSE06 ground state, with core levels and field gradients, in VASP (155 atoms): 3,140 s on 16 vCPUs (AMD EPYC)."]}